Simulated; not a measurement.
{"formula": "C7H5CaNO5", "space_group": "P2_1/c", "property": "orbital make-up of the electronic states", "method": {"name": "r²SCAN+rVV10, with Löwdin's projections of the states", "program": "our DFT code", "known_error": "In our tests on 61 crystals, our DFT code and VASP agreed within 0.05 eV on a centre and 1 point on a share nine times in ten, but another choice of orbitals often changes a share by 10 to 60% of itself, and typically moves a centre by 0.1 eV, or by 0.3 for an early metal's d and 0.7 for a metal's p."}, "notes": ["Our DFT code projects the states on free atoms' orbitals, made orthogonal by Löwdin's method, and our own script averages over energy, so counts and shares are approximate.", "A shell's centre is the mean energy of the middle 80% of its filled states, over all its element's atoms, and its marks are the means around their 10% and 90% points. Its count includes its share of the bonds, so a formally empty shell has one too.", "What a shell has below the lowest energy that is counted, as in the 2s bands of N, O and F, is left out, so its count can be short.", "Energies are from the valence-band top, and states are counted down to −12 eV. A shell may have gaps between its marks, so its centre is a mean and needn't be a level. Weight in a distant band can pull a mark far out, and the centre too.", "The shares of the highest filled and the lowest empty state are means over any states that are degenerate with them. Those within 0.3 eV can differ, since a flatter band nearby can outweigh that state.", "The rest of the states lies in shells that aren't named, such as most elements' outer s, or in no orbital, as between the atoms. Most metals' empty p shells aren't projected on, so their neighbours' counts and shares take in part of that weight.", "The empty d shell of Ca is projected on for the shares, and not for the counts.", "The d shell of Ca is wide enough to take in part of the neighbours' states, so its weight in the filled states can be too high.", "The remaining notes are on the crystal's structure and ground state.", "The gap in r²SCAN+rVV10 is typically 20 to 30% too narrow, by our tests."], "values": {"filled_shells": {"C 2p": {"electrons_per_atom": 2.5, "centre_eV": -4.82, "lower_mark_eV": -9.8, "upper_mark_eV": -0.7}, "O 2p": {"electrons_per_atom": 4.8, "centre_eV": -2.66, "lower_mark_eV": -6.5, "upper_mark_eV": -0.3}, "N 2p": {"electrons_per_atom": 3.6, "centre_eV": -3.4, "lower_mark_eV": -9.3, "upper_mark_eV": -0.2}, "H 1s": {"electrons_per_atom": 0.6, "centre_eV": -5.61, "lower_mark_eV": -9.2, "upper_mark_eV": -2.7}}, "shares_within_0.3_eV_of_the_valence_band_top_percent": {"O 2p": 58, "C 2p": 23, "N 2p": 12, "H 1s": 2, "Ca 3d": 1, "the rest": 4}, "shares_within_0.3_eV_of_the_conduction_band_bottom_percent": {"C 2p": 73, "O 2p": 12, "N 2p": 10, "Ca 3d": 1, "the rest": 4}, "shares_of_the_highest_filled_state_percent": {"O 2p": 51, "C 2p": 21, "N 2p": 18, "H 1s": 3, "Ca 3d": 1, "the rest": 6}, "shares_of_the_lowest_empty_state_percent": {"C 2p": 78, "O 2p": 13, "N 2p": 3, "Ca 3d": 1, "H 1s": 1, "the rest": 4}}, "structure": {"cell": {"a": 11.187, "b": 9.909, "c": 7.814, "beta": 105.36}, "sites": [["Ca", "4e", 0.0983, 0.1569, 0.4848], ["C", "4e", 0.1086, 0.6273, 0.7833], ["C", "4e", 0.2268, 0.1098, 0.1432], ["C", "4e", 0.2469, 0.61, 0.8159], ["C", "4e", 0.2995, 0.5076, 0.7364], ["C", "4e", 0.3252, 0.7086, 0.9127], ["C", "4e", 0.426, 0.5139, 0.7503], ["C", "4e", 0.4509, 0.7023, 0.9248], ["O", "4e", 0.0532, 0.5688, 0.8836], ["O", "4e", 0.0611, 0.7038, 0.6579], ["O", "4e", 0.1395, 0.1547, 0.2022], ["O", "4e", 0.2569, 0.1636, 0.0148], ["O", "4e", 0.2666, 0.0584, 0.6957], ["N", "4e", 0.5008, 0.6083, 0.8419], ["H", "4e", 0.2695, 0.0878, 0.8162], ["H", "4e", 0.2879, 0.7102, 0.4758], ["H", "4e", 0.3481, 0.0832, 0.6768], ["H", "4e", 0.4688, 0.0625, 0.1864], ["H", "4e", 0.5152, 0.7246, 0.5026]], "relaxed_in": "r²SCAN+rVV10", "starting_structure": "a measured one from the Crystallography Open Database"}, "ground_state": {"method": "r²SCAN+rVV10", "program": "our DFT code", "energy_above_hull_meV_per_atom": 181, "magnetic_order": "none"}, "run_times": {"this_property": ["Our DFT code, r²SCAN+rVV10 single point with density of states, 2 runs (76 atoms, 36 k-points, 288-point k-mesh for the density of states): 4.2 to 4.8 min each on 16 vCPUs (AMD EPYC).", "Of these, the runs added for the analysis of the shells (methods run: r²SCAN+rVV10) used 77 vCPU-minutes.", "Of these, the runs added for the analysis of the band edges (methods run: r²SCAN+rVV10) used 66 vCPU-minutes.", "A calculation may also rest on runs that weren't added for it."]}}